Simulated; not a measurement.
{"formula": "Mn4O(PO4)2", "space_group": "P2_1/c", "property": "refractive index and optical absorption", "method": {"name": "r²SCAN+U by independent particles, moved to HSE06's gap, without excitons, local fields, phonons or spin–orbit coupling", "program": "dft", "known_error": "We have no test on magnets, and in our tests on 54 other crystals with direct gaps over 1.2 eV, it missed the refractive index measured below the gap by 3% on average."}, "notes": ["In a magnet one shift for all transitions is crude, and those within an ion's own shell, which colour many such crystals, are missing.", "The onsets share the error of HSE06's gap. In our tests on eight chalcogenides of divalent manganese, HSE06 missed the measured gap by 0.3 eV on average, and was about 1 eV too narrow in the one oxide.", "The remaining notes are on the crystal's structure and ground state.", "In our tests on oxides of divalent Mn or Ni, the gap in r²SCAN with a U was mostly too narrow, by up to 1.8 eV.", "r²SCAN+U can choose the wrong magnetic order, or give one to a crystal that really has none."], "values": {"refractive_index_at_long_wavelengths": 1.75, "electronic_permittivity": 3.06, "refractive_index_at_589_nm": 1.77, "refractive_index_at_589_nm_by_polarisation": {"along b": 1.77, "at 20° from c": 1.77, "at 33° from a": 1.78}, "birefringence_at_long_wavelengths": 0.01, "birefringence_at_589_nm": 0.01, "abbe_number": 48, "onset_of_direct_absorption_at_1_per_μm_eV": 4.7, "onset_above_band_gap_eV": 0.73, "onset_of_direct_absorption_at_10_per_μm_eV": 5.97, "direct_absorption_at_589_nm_per_μm": 0, "efficiency_of_an_ideal_solar_cell_0.5_μm_thick_by_direct_absorption_percent": 0.0}, "structure": {"cell": {"a": 6.669, "b": 11.528, "c": 9.533, "beta": 103.39}, "sites": [["Mn", "4e", 0.029, 0.1311, 0.3203], ["Mn", "4e", 0.266, 0.1175, 0.7463], ["Mn", "4e", 0.3151, 0.6034, 0.4626], ["Mn", "4e", 0.4578, 0.6036, 0.118], ["P", "4e", 0.2063, 0.1732, 0.0741], ["P", "4e", 0.2594, 0.6301, 0.8111], ["O", "4e", 0.0075, 0.1111, 0.0819], ["O", "4e", 0.0404, 0.6694, 0.7419], ["O", "4e", 0.1752, 0.2023, 0.5152], ["O", "4e", 0.2556, 0.5587, 0.2328], ["O", "4e", 0.2688, 0.5089, 0.8868], ["O", "4e", 0.3202, 0.1929, 0.235], ["O", "4e", 0.3359, 0.0984, 0.9926], ["O", "4e", 0.3586, 0.7127, 0.9368], ["O", "4e", 0.3904, 0.6241, 0.6978]], "relaxed_in": "r²SCAN+U (U = 1.7 eV on Mn)", "starting_structure": "a calculated one from the Materials Project"}, "ground_state": {"method": "r²SCAN+U", "program": "dft", "energy_above_hull_meV_per_atom": 0, "magnetic_order": "antiferromagnetic"}, "notes_on_the_results": {"notes": ["Every transition is moved up by 1.01 eV, which makes the least direct gap 4.12 eV, as in HSE06. The band gap in HSE06 is 3.97 eV, and without phonons nothing is absorbed between the two.", "The transition across r²SCAN+U's least direct gap, at Γ, is weak: its Kane energy 2|p|²/m is 0.09 eV, as a mean over polarisations. No transition at that point up to 3.0 eV higher has a mean Kane energy of 1 eV.", "Direct absorption that is under 1 per μm, but can still matter in a thick piece, begins at the least direct gap of 4.12 eV.", "Some polarisation reaches 1 per μm at 4.61 eV, and at 4.77 eV all of them do, a spread of 0.16 eV. The first polarisation lies along b and the last at 18° from a, 90° apart."]}, "run_times": {"this_property": ["HSE06 single point with band energies (60 atoms, 12 k-points, bands at 6 k-points, spin-polarised): 4.4 min on 32 vCPUs (AMD EPYC).", "r²SCAN+U single point with independent-particle optics (60 atoms, 60 k-points, 489 bands, k·p interpolation between the k-points, spin-polarised): 13 min on 16 vCPUs (Intel Xeon).", "r²SCAN+U single point with independent-particle optics (60 atoms, 60 k-points, 1 k-point for the optics, 169 empty bands, spin-polarised): 11 min on 16 vCPUs (Intel Xeon).", "Together these used 8.7 vCPU-hours."]}}